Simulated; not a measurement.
{"formula": "Ti8CN7", "space_group": "Fm-3m", "property": "Raman spectrum", "method": {"name": "harmonic modes at Γ, from force constants by perturbation theory in r²SCAN", "program": "The DFT code, with our own scripts for the modes and their symmetries", "known_error": "In our tests on 8 metals, half of 23 measured Raman lines were met within 2.1%, but three were 13 to 15% off."}, "notes": ["The lines' areas aren't calculated.", "The k-points can move a metal's low modes far: in our tests a denser mesh raised one by half in one metal, and made a large imaginary one real in another."], "caution": "Some of these results are doubtful; see the notes after them.", "structure": {"cell": {"a": 8.488}, "sites": [["Ti", "8c", 0.25, 0.25, 0.25], ["Ti", "24e", 0.2475, 0, 0], ["C", "4a", 0, 0, 0], ["N", "4b", 0.5, 0.5, 0.5], ["N", "24d", 0, 0.25, 0.25]], "relaxed_in": "r²SCAN", "starting_structure": "an ordered model of a disordered alloy, made by putting other elements into a structure from the Materials Project or the Crystallography Open Database and relaxing it with the learned potential PET-OMat"}, "values": {"lines_allowed_by_symmetry": 4, "strongest_line_cm-1": null, "strongest_line_percent_of_area": null, "strongest_line_efficiency_1e-9_per_cm_per_sr": null, "total_efficiency_1e-9_per_cm_per_sr": null, "lines": [{"frequency_cm-1": 189, "symmetry": "T2g", "kinetic_energy_and_motion": "Ti 100%"}, {"frequency_cm-1": 231, "symmetry": "Eg", "kinetic_energy_and_motion": "Ti 100%"}, {"frequency_cm-1": 308, "symmetry": "T2g", "kinetic_energy_and_motion": "Ti 100%"}, {"frequency_cm-1": 354, "symmetry": "A1g", "kinetic_energy_and_motion": "Ti 100%"}], "optical_modes_by_where_symmetry_allows_them": {"Raman": "A1g + Eg + 2T2g", "infrared": "7T1u", "neither Raman nor infrared": "A2u + Eu + T1g + 3T2u"}}, "ground_state": {"method": "r²SCAN", "program": "dft", "energy_above_hull_meV_per_atom": 1, "magnetic_order": "none"}, "notes_on_the_results": {"notes": ["In r²SCAN the crystal has no gap, so any laser would be in resonance.", "A separate calculation of its harmonic spectrum, by frozen waves, found no imaginary mode at its own wavevectors."]}, "run_times": {"this_property": ["r²SCAN DFPT Γ-point phonons with their ground state (16 atoms, 8×8×8 k-mesh): 9.8 min on 16 vCPUs (AMD EPYC)."]}}